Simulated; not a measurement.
{"film": "hydrogenated amorphous silicon carbonitride (SiCN:H) with 21% H", "gas": "HCl", "method": "Plane-wave PAW DFT in VASP 6.6.1, at Γ, in fixed periodic cells with one neutral molecule or atom of the gas. The learned potential PET-MAD-S 1.6, with D3, proposed the sites and paths, and chose the optimiser's steps. Any structure here was then relaxed on r²SCAN+rVV10's own forces, with a cutoff of 400 eV and VASP's standard PAW datasets for most non-metals. Those settings also gave the vibrations, and leave multiple bonds such as N₂'s about 1% too long. Energies are single points at those structures, with more accurate datasets and a cutoff of 600 eV, in r²SCAN+rVV10, rev-vdW-DF2, PBE0-D3(BJ) and r²SCAN. The last lacks long-range dispersion, and any of them may prefer another site or path than the first's. Spin is assumed to be absent. Energies have no zero-point or thermal term, unless they say so.", "cells": "The film is modelled by 5 periodic cells, with no surface, which were chosen from 12 for a low energy and a wide gap. Each was built from chosen groups, with no dangling bond, by Wooten, Winer and Weaire's bond switching on our own rough springs, at a chosen 2.35 g/cm³, so its chemistry is assumed, and a deposited film has more defects. The learned potential PET-MAD-S 1.6 then relaxed each, with or without a brief anneal, and kept whichever of 60 or more local disturbances lowered it, and r²SCAN+rVV10 relaxed it to zero stress. Relaxing them broke a few bonds in four of the five, so their gaps may be those of defects. This case tried 5 of them, with their atoms relaxed again in VASP.", "check_against_measurements": "This case has no verdict of its own. r²SCAN+rVV10's medians, with zero-point energy, were compared with measurements by marks that were set beforehand. For He, Ne, H₂, O₂, Ar and N₂ in plain, melt-quenched amorphous SiO₂ they're 0.07 eV from silica glass's heats of solution on average, and five bind too strongly. That passes the mark of 0.1 eV, but is 64% of their mean size, so it shows little more than that they're small. SiO₂ of ordinary density that was built by bond switching does the same.", "known_errors": "These are in r²SCAN+rVV10, with percentages of the values' mean size. A case's cells scatter by 0.12 eV (33%) on average, as a standard deviation, so a median of five is itself rough. In cells of 22 films, nearly all of light elements, eight k-points, relaxing at the final settings, or single points in a second code (our DFT code) each moved the value by at most 0.006 eV (under 2%) on average, as did eight copies of the cell with one molecule, in the learned potential. A harder search from another seed found a site more than 0.05 eV lower in 1 of 30 cells, by 0.38 eV (57% of that one).", "film_alone": {"atoms_in_a_cell": {"Si": 46, "N": 32, "C": 26, "H": 28}, "density_g_per_cm3": 2.45, "median_gap_at_Γ_eV": {"r²SCAN+rVV10": 1.91, "rev-vdW-DF2": 1.65, "PBE0-D3(BJ)": 3.42, "r²SCAN": 1.92}}, "definitions": "A cell's energy of solution is that of moving one molecule or atom from the vacuum to the lowest site found in that cell, and is negative where it binds. The gas has to stay whole, with no new covalent bond, though it may bind to a metal's ion, and H₂O, NH₃, HF and H₂ to any cation. The potential relaxed it from dozens of starts in each cell, and r²SCAN+rVV10 from the lowest few of those. A real film also has rare sites that cells so small lack, which could hold the first of a gas more tightly. The gas's vibrations are harmonic, with the film held. One whose force constant is negative or under 0.05 eV/Å² is listed as soft, and is raised to that wherever it's used. The film's strain energy is that of its atoms as they stand, with the gas taken away, minus the relaxed film's. Two of the film's atoms count as bonded up to 0.33 Å beyond their covalent radii's sum, but not a metal to a metal, Si or Ge, nor two cations that only share an edge. A bond is listed as broken or made only if their distance also changes by more than 0.5 Å.", "cells_with_a_value": 5, "doubts": ["Some of these results are doubtful; see the notes after them."], "free_gas_in_r²SCAN+rVV10": {"bonds_Å": [1.277], "wavenumbers_per_cm": [2950]}, "median_energy_of_solution_eV": {"r²SCAN+rVV10": -0.58, "rev-vdW-DF2": -0.57, "PBE0-D3(BJ)": -0.59, "r²SCAN": -0.27}, "methods_with_dispersion_agree": {"on_the_sign": true, "spread_eV": 0.02, "as_a_percent_of_r²SCAN+rVV10's": 3}, "r²SCAN+rVV10's_median_with_the_gas's_zero-point_energy_eV": -0.54, "by_cell": {"cell 1": {"energy_above_the_free_gas_eV": {"r²SCAN+rVV10": 0.01, "rev-vdW-DF2": 0.1, "PBE0-D3(BJ)": -0.06, "r²SCAN": 0.35}, "r²SCAN+rVV10": {"zero-point_energy_above_the_free_gas's_eV": 0.05, "gas's_wavenumbers_per_cm": [110, 160, 180, 530, 700, 2040], "gas's_bonds_Å": [1.343], "nearest_contacts_Å": "H···C 1.90, H···H 2.17, Cl···H 2.26, H···H 2.31, H···Si 2.34, Cl···H 2.38", "gas's_Bader_charge": -0.08, "from_its_centre_to_the_untouched_film's_nearest_atom_Å": 2.26, "film's_largest_move_Å": "H 0.19", "film's_strain_energy_eV": 0.14, "film's_bonds_changed": "none", "gas's_atoms_from_its_centre_Å": "Cl 0.01 -0.01 0.03; H -0.33 0.38 -1.21", "film's_atoms_within_4_Å_of_that_centre": "H -1.34 0.11 1.84; H 2.19 -0.14 -0.90; H -1.72 -1.29 -1.34; H 1.03 1.81 1.52; H -2.54 -0.92 0.34; H -2.64 0.40 -1.13; H 2.00 -0.72 2.02; H 2.35 1.69 -0.75; N 0.32 2.44 1.87; N -1.44 -1.96 -2.06; C -0.73 0.82 -3.01; C 2.91 -0.92 -1.10; N -1.95 -0.17 2.59; Si 0.42 2.30 -2.32; N -1.12 -3.04 1.01; N -0.45 3.29 -1.00; C 1.38 -3.18 -0.58; Si -0.43 -1.14 -3.31; C 2.20 2.23 -1.69; Si 2.80 -2.22 0.21; Si -0.50 3.49 0.74; C 2.66 -1.59 1.90; Si -2.72 -2.33 0.64; Si 2.05 -2.21 -2.06; Si -2.58 1.07 -2.47"}}, "cell 2": {"energy_above_the_free_gas_eV": {"r²SCAN+rVV10": -0.25, "rev-vdW-DF2": -0.18, "PBE0-D3(BJ)": -0.31, "r²SCAN": 0.05}, "r²SCAN+rVV10": {"zero-point_energy_above_the_free_gas's_eV": 0.04, "gas's_wavenumbers_per_cm": [60, 130, 170, 480, 530, 2250], "gas's_bonds_Å": [1.329], "nearest_contacts_Å": "H···H 1.31, Cl···H 2.36, Cl···H 2.42, H···Si 2.52, H···H 2.54, Cl···H 2.69", "gas's_Bader_charge": -0.07, "from_its_centre_to_the_untouched_film's_nearest_atom_Å": 2.33, "film's_largest_move_Å": "H 0.19", "film's_strain_energy_eV": 0.1, "film's_bonds_changed": "none", "gas's_atoms_from_its_centre_Å": "Cl 0.02 -0.02 -0.03; H -0.59 0.68 0.93", "film's_atoms_within_4_Å_of_that_centre": "H 2.09 -0.97 0.59; H -2.19 -0.55 -0.87; H -1.18 1.50 1.76; H -0.34 -0.77 -2.58; H -0.23 -2.85 0.25; H 1.14 2.55 0.99; H 0.15 3.10 -0.34; N 0.46 -0.39 -3.08; H 0.98 -2.43 -1.97; N -2.75 -0.51 -1.73; C 0.45 3.36 0.69; C 3.13 -1.29 0.75; Si 0.45 1.27 -3.30; N -1.19 1.77 -2.87; Si -0.94 2.98 1.89; H 3.28 -0.36 -1.71; Si -2.77 1.08 -2.46"}}, "cell 3": {"energy_above_the_free_gas_eV": {"r²SCAN+rVV10": -0.58, "rev-vdW-DF2": -0.59, "PBE0-D3(BJ)": -0.6, "r²SCAN": -0.29}, "r²SCAN+rVV10": {"zero-point_energy_above_the_free_gas's_eV": 0.05, "gas's_wavenumbers_per_cm": [40, 100, 150, 750, 810, 1860], "gas's_bonds_Å": [1.361], "nearest_contacts_Å": "H···N 1.68, H···H 2.47, H···Si 2.61, H···H 2.66, Cl···H 2.76, H···Si 2.79", "gas's_Bader_charge": -0.09, "from_its_centre_to_the_untouched_film's_nearest_atom_Å": 2.68, "film's_largest_move_Å": "H 0.15", "film's_strain_energy_eV": 0.06, "film's_bonds_changed": "none", "gas's_atoms_from_its_centre_Å": "Cl 0.02 -0.02 0.03; H -0.53 0.75 -0.95", "film's_atoms_within_4_Å_of_that_centre": "H -2.61 -0.74 -0.23; H 1.63 -2.18 0.62; H 2.33 0.82 -1.45; H -0.64 2.84 0.36; N -1.44 1.72 -1.97; H 0.29 -3.22 0.08; H 2.51 0.33 2.01; H -0.99 -1.91 2.46; H 0.94 3.14 -0.35; C -3.44 -0.02 -0.24; C 1.17 -3.16 0.73; C -0.11 3.48 -0.34; Si -3.04 1.31 -1.42; H -2.63 2.21 1.08; H -3.66 0.24 0.79; Si 3.15 -0.12 -2.24; Si -0.80 3.31 -2.02"}}, "cell 4": {"energy_above_the_free_gas_eV": {"r²SCAN+rVV10": -0.58, "rev-vdW-DF2": -0.57, "PBE0-D3(BJ)": -0.59, "r²SCAN": -0.27}, "r²SCAN+rVV10": {"zero-point_energy_above_the_free_gas's_eV": 0.04, "gas's_wavenumbers_per_cm": [40, 100, 150, 750, 810, 1800], "gas's_bonds_Å": [1.366], "nearest_contacts_Å": "H···N 1.73, H···H 2.18, H···H 2.36, Cl···H 2.42, H···Si 2.64, H···Si 2.71", "gas's_Bader_charge": -0.09, "from_its_centre_to_the_untouched_film's_nearest_atom_Å": 2.45, "film's_largest_move_Å": "N 0.58", "film's_strain_energy_eV": 0.13, "film's_bonds_changed": {"made": {"Si–N": 1}}, "gas's_atoms_from_its_centre_Å": "Cl 0.03 -0.01 0.03; H -0.88 0.46 -0.88", "film's_atoms_within_4_Å_of_that_centre": "H 1.88 -1.45 0.63; H -2.14 0.84 1.07; H 0.36 0.55 -2.67; N -2.02 0.93 -2.10; H -0.23 1.61 2.59; H -0.03 -2.92 0.92; H 2.23 -0.68 -2.06; H -2.11 -2.28 0.19; H -0.47 3.13 0.07; C -2.84 1.63 0.79; N 2.53 -2.22 0.49; H 0.96 -3.12 -1.08; Si -0.67 1.38 -3.34; H 1.06 -2.38 -2.67; Si -2.75 -0.60 -2.54; H 3.10 2.10 0.87; H 0.43 3.15 -2.20; Si -3.16 1.97 -1.08; H 2.73 -0.58 2.77; C 0.44 -3.56 1.68; N 3.03 -1.28 -2.23; N -0.71 1.89 3.45"}}, "cell 5": {"energy_above_the_free_gas_eV": {"r²SCAN+rVV10": -0.65, "rev-vdW-DF2": -0.64, "PBE0-D3(BJ)": -0.66, "r²SCAN": -0.34}, "r²SCAN+rVV10": {"zero-point_energy_above_the_free_gas's_eV": 0.05, "gas's_wavenumbers_per_cm": [50, 100, 120, 600, 670, 2220], "gas's_bonds_Å": [1.333], "nearest_contacts_Å": "H···N 1.92, H···Si 2.55, Cl···H 2.58, H···Si 2.79, H···N 2.90, Cl···H 3.04", "gas's_Bader_charge": -0.05, "from_its_centre_to_the_untouched_film's_nearest_atom_Å": 1.6, "film's_largest_move_Å": "H 3.19", "film's_strain_energy_eV": 0.06, "film's_bonds_changed": {"broken": {"Si–H": 1, "Si–C": 1}, "made": {"Si–H": 1}}, "gas's_atoms_from_its_centre_Å": "Cl 0.00 -0.04 0.00; H -0.10 1.29 -0.12", "film's_atoms_within_4_Å_of_that_centre": "H 1.11 0.68 2.22; H -0.67 -2.95 0.54; H 1.60 -1.05 -2.43; N 0.04 3.06 -0.86; Si -1.18 -1.75 -2.49; N -2.02 1.46 -2.28; H -2.29 -1.15 2.22; Si -0.50 2.42 -2.36; H 2.84 -1.92 0.83; H 0.59 -2.19 2.78; N 0.23 -2.66 -2.47; C 1.74 0.79 3.11; N 0.84 1.67 -3.14; C -2.48 -2.34 -1.37; Si -2.16 -2.94 0.45; H 1.44 -3.44 0.49; N 2.36 -0.56 -2.89; Si 1.74 3.33 -0.55; Si 2.46 1.14 -2.81; H -3.34 -1.64 -1.40; H 2.78 0.78 2.76"}}}, "notes_on_the_results": {"doubts": ["The gas broke up or bonded to the film in 441 of the learned potential's 786 relaxations to a site. Those runs are left out. Many starts force it into tight places, so that share isn't a likelihood. Such a reaction could hold it more tightly, or carry it through in another form.", "At cell 4's lowest site, the film has settled 0.03 eV below its first form, even with the gas taken out, so that energy counts from the settled film.", "At cell 5's lowest site, the film has settled 0.32 eV below its first form, even with the gas taken out, so that energy counts from the settled film."]}, "run_times": ["r²SCAN+rVV10 relaxation and vibrations of the free gas, in VASP (2 atoms): 303 s on 16 vCPUs (Intel Xeon).", "single points in r²SCAN+rVV10, then rev-vdW-DF2, then r²SCAN, then PBE0-D3(BJ), in VASP, 14 runs (2 to 134 atoms): 176 to 1,603 s each on 16 vCPUs (AMD EPYC, Intel Xeon).", "r²SCAN+rVV10 relaxation of the film alone, in VASP, 8 runs (132 atoms): 229 to 448 s each on 16 vCPUs (AMD EPYC, Intel Xeon).", "the search for sites and paths with the learned potential PET-MAD-S 1.6, 5 runs (134 atoms): 1,157 to 3,208 s each on 16 vCPUs (AMD EPYC, Intel Xeon).", "r²SCAN+rVV10 relaxation of the gas at a site, in VASP, 11 runs (134 atoms): 125 to 793 s each on 16 vCPUs (AMD EPYC, Intel Xeon).", "single points in r²SCAN+rVV10, in VASP, 6 runs (132 atoms): 243 to 380 s each on 16 vCPUs (AMD EPYC, Intel Xeon).", "r²SCAN+rVV10 vibrations of the gas in the held film, in VASP, 6 runs (134 atoms): 677 to 859 s each on 16 vCPUs (AMD EPYC, Intel Xeon).", "r²SCAN+rVV10 search for the saddle at a top, in VASP, 2 runs (134 atoms): 883 to 1,047 s each on 16 vCPUs (AMD EPYC).", "r²SCAN+rVV10 relaxations from both sides of the highest top, in VASP (134 atoms): 1,279 s on 16 vCPUs (Intel Xeon)."]}